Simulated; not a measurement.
{"formula": "Sr2IrIn2", "space_group": "C2/m", "property": "plasma frequency and Fermi velocity", "method": {"name": "r²SCAN", "program": "The DFT code and BoltzTraP2 26.3.1", "known_error": "In our tests on 28 metals, its plasma frequencies missed the measured ones by 13% in the median and were mostly too high, most of all in the magnets Fe and FeSn, at 1.7 and 2.6 times the measured."}, "notes": ["BoltzTraP2 interpolated the bands from 1566 irreducible k-points. The sums over the Fermi surface are at 300 K, without spin–orbit coupling. The plasma frequency is Drude's, unscreened. All electrons are taken to have one mean free path λ, which isn't calculated. Correlations that make electrons heavier are left out."], "values": {"plasma_frequency_eV": 3.03, "rms_fermi_velocity_1e5_m_per_s": 4.25, "resistivity_times_mean_free_path_1e-16_ohm_m2": 25.0, "lowest_plasma_frequency_eV": 1.9, "highest_plasma_frequency_eV": 4.03, "resistivity_times_mean_free_path_along_best_axis_1e-16_ohm_m2": 14.5, "resistivity_times_mean_free_path_along_worst_axis_1e-16_ohm_m2": 55.3}, "structure": {"cell": {"a": 11.988, "b": 4.41, "c": 12.029, "beta": 114.45}, "sites": [["Sr", "4i", 0.006, 0, 0.1621], ["Sr", "4i", 0.1976, 0, 0.6297], ["Ir", "4i", 0.3056, 0, 0.1744], ["In", "4i", 0.3157, 0, 0.9452], ["In", "4i", 0.4826, 0, 0.6169]], "relaxed_in": "r²SCAN", "starting_structure": "a calculated one from the Alexandria database"}, "ground_state": {"method": "r²SCAN", "program": "dft", "energy_above_hull_meV_per_atom": 42, "magnetic_order": "none"}, "notes_on_the_results": {"notes": ["The plasma frequency is 4.03 eV along b, 2.78 at 4° from the normal to the ab plane and 1.90 at 4° from a, with a root mean square of 3.03. On their own k-mesh, these sums have 0.56 states per eV and atom at the Fermi level.", "The resistivity times λ is 14.5 × 10⁻¹⁶ Ω m² along b, 30.4 at 5° from the normal to the ab plane and 55.3 at 5° from a, with a harmonic mean of 25.0."]}, "run_times": {"this_property": ["r²SCAN single point with band energies, 7 runs (10 atoms, 180 k-points): from 15 s (bands at 551 k-points) to 48 s (bands at 1,566 k-points) on 16 vCPUs (AMD EPYC), summing to 3.5 min.", "BoltzTraP2, band interpolation and Boltzmann transport, 4 runs (10 atoms, 7 bands): from 2 s (82 irreducible k-points) to 11 s (1,566 irreducible k-points) on 4 vCPUs (AMD EPYC), summing to 20 s.", "Together these used 57 vCPU-minutes."]}}